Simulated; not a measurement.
{"formula": "Ba2NpAmO6", "space_group": "Fm-3m", "property": "refractive index and optical absorption", "method": {"name": "r²SCAN by independent particles, moved to HSE06's gap, without excitons, local fields, phonons or spin–orbit coupling", "program": "dft", "known_error": "In our test on PbTe, whose gap spin–orbit coupling nearly closes, this method falsely made it a solar cell of 28% efficiency."}, "notes": ["Spin–orbit coupling, which is left out, splits a partly filled f shell, and may change the gap and this spectrum markedly.", "The onsets share the error of HSE06's gap. We have no test on such magnets, and in our tests on four magnetic dioxides of actinides HSE06 missed the measured gap by 0.3 eV on average.", "The remaining notes are on the crystal's structure and ground state.", "Nearly all the compounds of Am from which the hull is built are copies of like elements' compounds, so a missing competing phase is likelier than usual.", "A partly filled 5f shell has several states in r²SCAN, and a calculation can end in one that is up to 0.1 eV per atom above the lowest, with another gap and another ranking of the magnetic orders. In our tests against measurement, r²SCAN bound trivalent americium too weakly, by about 0.8 eV for each Am atom, and tetravalent by 0.4. So it can make americium divalent where it really isn't.", "The ground state's moments on neptunium and americium are the spins alone, without the orbital moments that spin–orbit coupling brings. The real moments on neptunium and americium, and their order, may be quite different, or they may vanish.", "With spin–orbit coupling a gap in r²SCAN is usually too narrow, so it needn't be nearer the real one than the gap without.", "r²SCAN can choose the wrong magnetic order, or give one to a crystal that really has none."], "caution": "Some of these results are doubtful; see the notes after them.", "values": {"refractive_index_at_long_wavelengths": 2.25, "electronic_permittivity": 5.04, "refractive_index_at_589_nm": 2.49, "abbe_number": null, "onset_of_direct_absorption_at_1_per_μm_eV": 2.45, "onset_above_band_gap_eV": 0.12, "onset_of_direct_absorption_at_10_per_μm_eV": 2.69, "direct_absorption_at_589_nm_per_μm": 0, "efficiency_of_an_ideal_solar_cell_0.5_μm_thick_by_direct_absorption_percent": 12.8}, "structure": {"cell": {"a": 8.832}, "sites": [["Ba", "8c", 0.25, 0.25, 0.25], ["Np", "4a", 0, 0, 0], ["Am", "4b", 0.5, 0.5, 0.5], ["O", "24e", 0.2417, 0, 0]], "relaxed_in": "r²SCAN", "starting_structure": "a guess, made by putting other elements into another crystal's structure, with its cell estimated from like compounds, by learned potentials and a fit to DFT's volumes"}, "ground_state": {"method": "r²SCAN", "program": "dft", "energy_above_hull_meV_per_atom": 40, "magnetic_order": "antiferromagnetic", "kind_of_order_is_decided_in_this_method": false}, "notes_on_the_results": {"notes": ["Spin–orbit coupling takes much of r²SCAN's gap, so this spectrum, which lacks it, may be far from the real one.", "Every transition is moved up by 2.06 eV, which makes the least direct gap 2.40 eV, as in HSE06. The band gap in HSE06 is 2.32 eV, and without phonons nothing is absorbed between the two.", "The transition across r²SCAN's least direct gap is forbidden or nearly so: its Kane energy 2|p|²/m is under 0.01 eV. No transition at that point up to 3.0 eV higher has a mean Kane energy of 1 eV.", "Some polarisation reaches 1 per μm at 2.43 eV, and at 3.59 eV all of them do, a spread of 1.15 eV. In between, the strongest absorption falls back to 1.5 per μm, at 3.41 eV.", "Up to 9 eV, the mean ε₂, smoothed by 0.1 eV, has peaks of 6.8 at 2.9 eV, 6.6 at 3.6 eV and 2.1 at 4.7 eV.", "The mean index rises by 0.4735 from 656 to 486 nm, for an Abbe number of 3.1, which doesn't count, since the crystal absorbs at or near those wavelengths.", "Sunlight (AM1.5G) offers 8.6 mA/cm² above the band gap of 2.32 eV, of which a film 500 nm thick on a mirror, with no reflection at its front, absorbs 6.9 by direct transitions. With only the radiative loss of a perfect absorber with that gap, a film's efficiency would be 12.8%. That is as uncertain as the absorption near the edge.", "The shift exceeds the gap that it corrects, so the strength of the absorption near the edge is uncertain. Where that absorption is strong, the index is uncertain too, even at long wavelengths. In a magnet one shift for all transitions is crude, and those within an ion's own shell, which colour many such crystals, are missing. Its magnetic order, with its orbitals, has less symmetry than the given structure, and so adds to any difference between polarisations. Domains, or warmth, would average that part out. With Np and Am, spin–orbit coupling could lower the edge by anything from almost nothing to about 1.2 eV, and no value from this spectrum is corrected for that. If p, d or f levels of Np and Am form a band edge, spin–orbit coupling mixes them, which can brighten a weak or forbidden transition, though not one that parity forbids, and can shrink the spread between polarisations. r²SCAN misplaces the f levels of Np and Am, so the transitions from or to them are unreliable.", "The order of its spins splits polarisations that the given structure makes alike, so the spread of the onsets is unsure, and the birefringence may owe something to that order.", "The remaining notes are on the crystal's structure and ground state.", "Another structure of this formula, one built by analogy with a form of Ba₂SmUO₆, in space group Fm-3m, which starts out like the crystal and relaxes to a lower minimum, lies 17 meV per atom below the crystal.", "In its magnetic order, a distortion strains the crystal by up to 1.2%, which is averaged out in the structure that is given.", "r²SCAN puts the filled 5f levels of neptunium and americium too high and the empty ones too low, so the real gap may be much wider than r²SCAN's, as it was by 1.5 to 2 eV in our tests of three dioxides."]}, "run_times": {"this_property": ["HSE06 single point with band energies, 2 runs (20 atoms, 32 k-points, bands at 2 k-points, spin-polarised): 8.5 to 40 min each on 16 vCPUs (Intel Xeon).", "PBEsol+U single point, 2 runs (20 atoms, 8 k-points, spin-polarised): 19 to 22 s each on 4 vCPUs (Intel Xeon).", "PBEsol+U search for the lowest filling of the orbitals (20 atoms, 8 k-points, spin-polarised, light settings): 3.5 min on 4 vCPUs (Intel Xeon).", "r²SCAN single point with independent-particle optics, 2 runs (20 atoms, 108 k-points, spin-polarised): 44 s (1 k-point for the optics, 92 empty bands) and 15 min (138 empty bands, k·p interpolation between the k-points) on 16 vCPUs (Intel Xeon).", "Together these used 18 vCPU-hours."]}}